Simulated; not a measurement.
{"formula": "Tl2Np2ZrSe6", "space_group": "C2/m", "property": "magnetic ground state among collinear orders", "method": {"name": "r²SCAN+rVV10", "program": "dft", "known_error": "On compounds of Ce, Yb and the actinides in our tests, it told rightly whether a magnet has a net moment or is an antiferromagnet in 29 of 41, and gave moments to 30 of 43 that have no magnetic order."}, "notes": ["The moments are spins alone, and a site's is that within a sphere whose radius is about 0.4 of its atom's shortest bond.", "A label such as Se2 counts that element's sites, in the structure's order.", "The values with spin–orbit coupling rest on a further run, with no atom moved and the spins started along c. All the others leave it out. A small change in an actinide's spin doesn't show that the coupling matters little.", "A partly filled 5f shell has several states in r²SCAN, and a calculation can end in one that is up to 0.1 eV per atom above the lowest, with another gap and another ranking of the magnetic orders.", "The moments on neptunium are the spins alone, without the orbital moment, which opposes the spin and is usually as large or larger. The real moments on neptunium, and their order, may be quite different, or they may vanish.", "r²SCAN puts the filled 5f levels of neptunium too high and the empty ones too low, so the real gap may be much wider than r²SCAN's.", "With spin–orbit coupling a gap in r²SCAN+rVV10 is usually too narrow, so it needn't be nearer the real one than the gap without."], "caution": "Some of these results are doubtful; see the notes after them.", "values": {"magnetic_order": "ferromagnetic", "kind_of_order_is_decided_in_this_method": false, "net_moment_μB_per_formula_unit": 8.0, "magnetisation_T": 0.28, "site_moments_μB": {"Np": 3.66, "Zr": 0.09, "Se2": -0.03}, "with_spin_orbit": {"sizes_of_spin_moments_μB": {"Np": 3.51}, "net_spin_moment_μB_per_formula_unit": 7.75}, "without_it_on_the_same_k_points": {"sizes_of_spin_moments_μB": {"Np": 3.67}, "net_spin_moment_μB_per_formula_unit": 8.0}, "list_of_orders": [{"order": "spins opposed in none of the Np–Np pairs at 4.11 Å, none at 4.12 Å and all at 7.97 Å", "energy_meV_per_magnetic_atom": -0.3}, {"order": "parallel spins", "energy_meV_per_magnetic_atom": 0}, {"order": "spins opposed in none of the Np–Np pairs at 4.11 Å, half at 4.12 Å and half at 7.97 Å", "energy_meV_per_magnetic_atom": 1.2}, {"order": "spins opposed in all of the Np–Np pairs at 4.11 Å, none at 4.12 Å and all at 7.97 Å", "energy_meV_per_magnetic_atom": 1.4}]}, "structure": {"cell": {"a": 7.155, "b": 12.312, "c": 8.005, "beta": 107.84}, "sites": [["Tl", "4g", 0, 0.1715, 0], ["Np", "4h", 0, 0.3332, 0.5], ["Zr", "2c", 0, 0, 0.5], ["Se", "4i", 0.2401, 0, 0.2929], ["Se", "8j", 0.228, 0.1555, 0.7054]], "relaxed_in": "r²SCAN+rVV10", "starting_structure": "a calculated one from the Alexandria database"}, "ground_state": {"method": "r²SCAN+rVV10", "program": "dft", "energy_above_hull_meV_per_atom": null}, "notes_on_the_results": {"notes": ["By their coarse meshes of k-points, the list's energies can be several meV off.", "The magnetic order is undecided, since the lowest states are too close to rank with confidence. One of them has opposed spins and no net moment, and the values are for another.", "No state is clearly lower than this one, of those found from 11 collinear starts. The list's distances and energies, per Np, are from rougher runs with fewer k-points, on the structure relaxed from parallel spins. With the full k-points, and relaxed only where that promised a gain, the best other state lies 0.2 meV per Np lower. That is so slight that parallel spins are shown by convention. In the rougher runs, an opposed order at +1.2 meV per Np has a gap in r²SCAN+rVV10 that is 0.42 eV wider than parallel spins'. The list leaves out further states, from +1.9 up.", "A run with spin–orbit coupling can settle in several states, so it was started both afresh and from the saved density of a run without the coupling. The start from the density gives the values with the coupling, since it ended 30 meV per Np atom below the fresh start, which had a gap of 0.28 eV. These starts can't rule out a still lower state. Each run that read the density was on the DFT code, and its time includes a repeat of the run that saved it."]}}